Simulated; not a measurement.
{"series": "A radical breaks one of a surface atom's bonds (the etchant: H; the atom's end groups: Cl₂; the atom's bonds to the solid: 2; the atom that the radical attacks: the reacting one; the earlier steps: 1 × Cl₂; the kind of bond: one to the solid)", "what_changes": "the surface and its site, and where an atom has unlike bonds the one that breaks", "about": "These values are gathered from the members' own records, and the series may have further members that aren't given here. A pair of members is compared in the methods that have both. The methods disagree on it if two put it in opposite orders, each by more than any stated margin, and it's otherwise too close to tell if one is within that margin. Signs are counted likewise. A percentage is null where the mean size is within the margin. Agreement between methods doesn't show that they're right.", "quantities": [{"quantity": "the largest rise on the whole way from the reactants to the products, any desorption included, in eV", "methods_and_checks": [{"for": ["Ge(100)-(2×1), with one Cl on each dimer atom; site 1; (*Ge)₂GeCl₂; bond to *Ge (a back bond)", "Si(100)-(2×1), with one Cl on each dimer atom; site 1; (*Si)₂SiCl₂; bond to *Si (a back bond)", "Si₀.₅Ge₀.₅(100)-(2×1), with one Cl on each dimer atom; site 1; (*Ge)(*Si)SiCl₂; bond to *Si (a back bond)", "Si₀.₅Ge₀.₅(100)-(2×1), with one Cl on each dimer atom; site 2; (*Si)₂GeCl₂; bond to *Si (a back bond)"], "about": "Plane-wave PAW DFT on slabs in the DFT code, with no zero-point terms. A learned potential proposed the structures, r²SCAN+rVV10 converged them, and any other method is a single point on those. For five abstractions of H from silanes and germane by H or Br atoms in the gas, whose measured activation energies are 0.03 to 0.22 eV, r²SCAN+rVV10 and HSE06-D3(BJ) gave no barrier, and CCSD(T) on r²SCAN+rVV10's paths was 67% too low, so all missed our mark. The highest step of one atom's removal didn't predict the measured activation energies of eight whole etches of Si and SiO₂, and missed our mark. Three of those, all by halogens or their atoms, had a stage for which no path to a stable product was found, and the other five were off by 0.8 eV on average (about 80%). RPBE has no dispersion term, so can put a state that dispersion binds, as it does a large adsorbed molecule, far too high. The methods' agreement is therefore also counted without it."}, {"for": ["Si(111), with one Cl on each top Si atom; site 1; (*Si)₂SiCl₂; bond to *Si (a back bond)", "Si₀.₅Ge₀.₅(100)-(2×1), with one Cl on each dimer atom; site 3; (*Ge)₂GeCl₂; bond to *Ge (a back bond)"], "about": "Plane-wave PAW DFT on slabs in the DFT code, with no zero-point terms. A learned potential proposed the structures, r²SCAN+rVV10 converged them, and any other method is a single point on those. For five abstractions of H from silanes and germane by H or Br atoms in the gas, whose measured activation energies are 0.03 to 0.22 eV, r²SCAN+rVV10 and HSE06-D3(BJ) gave no barrier, and CCSD(T) on r²SCAN+rVV10's paths was 67% too low, so all missed our mark. The highest step of one atom's removal didn't predict the measured activation energies of eight whole etches of Si and SiO₂, and missed our mark. Three of those, all by halogens or their atoms, had a stage for which no path to a stable product was found, and the other five were off by 0.8 eV on average (about 80%). RPBE has no dispersion term, so can put a state that dispersion binds, as it does a large adsorbed molecule, far too high. The methods' agreement is therefore also counted without it. A value “on a cluster” is a hybrid's on the slab, corrected to the named method on a cluster that is cut from it, and so isn't independent of that hybrid's."}], "members": [{"member": "Ge(100)-(2×1), with one Cl on each dimer atom; site 1; (*Ge)₂GeCl₂; bond to *Ge (a back bond)", "note": "No saddle was found. Its own record lists a doubt. A search for the etchant's first reaction there has a record of its own. Its layer is crowded, and the value includes that strain or its relief. Its path was found by leading the etchant in along one line, and a free one may react elsewhere first.", "r²SCAN+rVV10": 0.0}, {"member": "Si(100)-(2×1), with one Cl on each dimer atom; site 1; (*Si)₂SiCl₂; bond to *Si (a back bond)", "note": "No path was found. Its layer is crowded, and the value includes that strain or its relief. In r²SCAN+rVV10 a rough line to a product, with no converged saddle, rose by 0.03 eV, before any desorption."}, {"member": "Si(111), with one Cl on each top Si atom; site 1; (*Si)₂SiCl₂; bond to *Si (a back bond)", "note": "Its own record lists a doubt. A search for the etchant's first reaction there has a record of its own. One of its states has partly filled levels, and so no true spin state. In the surface before the step Cl74 lies 2.2 Å under Si46, where it may not get directly from the gas. Its layer is crowded, and the value includes that strain or its relief. In its product one of the surface's halogens bridges two atoms. Its path was found by leading the etchant in along one line, and a free one may react elsewhere first.", "r²SCAN+rVV10": 0.12, "CCSD(T) on a cluster": 0.22, "HSE06-D3(BJ)": 0.2, "rev-vdW-DF2": 0.12, "RPBE": 0.37, "ωB97M-V on a cluster": 0.26}, {"member": "Si₀.₅Ge₀.₅(100)-(2×1), with one Cl on each dimer atom; site 1; (*Ge)(*Si)SiCl₂; bond to *Si (a back bond)", "note": "No path was found. Its layer is crowded, and the value includes that strain or its relief. In r²SCAN+rVV10 a rough line to a product, with no converged saddle, rose by 0.13 eV, before any desorption."}, {"member": "Si₀.₅Ge₀.₅(100)-(2×1), with one Cl on each dimer atom; site 2; (*Si)₂GeCl₂; bond to *Si (a back bond)", "note": "No path was found. Its layer is crowded, and the value includes that strain or its relief. In r²SCAN+rVV10 a rough line to a product, with no converged saddle, rose by 0.03 eV, before any desorption."}, {"member": "Si₀.₅Ge₀.₅(100)-(2×1), with one Cl on each dimer atom; site 3; (*Ge)₂GeCl₂; bond to *Ge (a back bond)", "note": "No saddle was found. Its own record lists a doubt. Its layer is crowded, and the value includes that strain or its relief. Its path was found by leading the etchant in along one line, and a free one may react elsewhere first.", "r²SCAN+rVV10": 0.0}]}, {"quantity": "the reaction energy, in eV", "methods_and_checks": [{"for": ["Ge(100)-(2×1), with one Cl on each dimer atom; site 1; (*Ge)₂GeCl₂; bond to *Ge (a back bond)", "Si(100)-(2×1), with one Cl on each dimer atom; site 1; (*Si)₂SiCl₂; bond to *Si (a back bond)", "Si₀.₅Ge₀.₅(100)-(2×1), with one Cl on each dimer atom; site 1; (*Ge)(*Si)SiCl₂; bond to *Si (a back bond)", "Si₀.₅Ge₀.₅(100)-(2×1), with one Cl on each dimer atom; site 2; (*Si)₂GeCl₂; bond to *Si (a back bond)"], "about": "Plane-wave PAW DFT on slabs in the DFT code, with no zero-point terms. A learned potential proposed the structures, r²SCAN+rVV10 converged them, and any other method is a single point on those. For five abstractions of H from silanes and germane by H or Br atoms in the gas, whose measured activation energies are 0.03 to 0.22 eV, r²SCAN+rVV10 and HSE06-D3(BJ) gave no barrier, and CCSD(T) on r²SCAN+rVV10's paths was 67% too low, so all missed our mark. The highest step of one atom's removal didn't predict the measured activation energies of eight whole etches of Si and SiO₂, and missed our mark. Three of those, all by halogens or their atoms, had a stage for which no path to a stable product was found, and the other five were off by 0.8 eV on average (about 80%). RPBE has no dispersion term, so can put a state that dispersion binds, as it does a large adsorbed molecule, far too high. The methods' agreement is therefore also counted without it."}, {"for": ["Si(111), with one Cl on each top Si atom; site 1; (*Si)₂SiCl₂; bond to *Si (a back bond)", "Si₀.₅Ge₀.₅(100)-(2×1), with one Cl on each dimer atom; site 3; (*Ge)₂GeCl₂; bond to *Ge (a back bond)"], "about": "Plane-wave PAW DFT on slabs in the DFT code, with no zero-point terms. A learned potential proposed the structures, r²SCAN+rVV10 converged them, and any other method is a single point on those. For five abstractions of H from silanes and germane by H or Br atoms in the gas, whose measured activation energies are 0.03 to 0.22 eV, r²SCAN+rVV10 and HSE06-D3(BJ) gave no barrier, and CCSD(T) on r²SCAN+rVV10's paths was 67% too low, so all missed our mark. The highest step of one atom's removal didn't predict the measured activation energies of eight whole etches of Si and SiO₂, and missed our mark. Three of those, all by halogens or their atoms, had a stage for which no path to a stable product was found, and the other five were off by 0.8 eV on average (about 80%). RPBE has no dispersion term, so can put a state that dispersion binds, as it does a large adsorbed molecule, far too high. The methods' agreement is therefore also counted without it. A value “on a cluster” is a hybrid's on the slab, corrected to the named method on a cluster that is cut from it, and so isn't independent of that hybrid's."}], "members": [{"member": "Ge(100)-(2×1), with one Cl on each dimer atom; site 1; (*Ge)₂GeCl₂; bond to *Ge (a back bond)", "note": "Its own record lists a doubt. A search for the etchant's first reaction there has a record of its own. Its layer is crowded, and the value includes that strain or its relief. It's to the lowest product found. The path's own is -1.97 eV in r²SCAN+rVV10.", "r²SCAN+rVV10": -2.04, "HSE06-D3(BJ)": -1.94, "rev-vdW-DF2": -2.07, "RPBE": -1.99}, {"member": "Si(100)-(2×1), with one Cl on each dimer atom; site 1; (*Si)₂SiCl₂; bond to *Si (a back bond)", "note": "Its own record lists a doubt. Its layer is crowded, and the value includes that strain or its relief.", "r²SCAN+rVV10": -2.39, "HSE06-D3(BJ)": -2.27, "rev-vdW-DF2": -2.33, "RPBE": -2.21}, {"member": "Si(111), with one Cl on each top Si atom; site 1; (*Si)₂SiCl₂; bond to *Si (a back bond)", "note": "Its own record lists a doubt. A search for the etchant's first reaction there has a record of its own. One of its states has partly filled levels, and so no true spin state. In the surface before the step Cl74 lies 2.2 Å under Si46, where it may not get directly from the gas. Its layer is crowded, and the value includes that strain or its relief. In its product one of the surface's halogens bridges two atoms.", "r²SCAN+rVV10": -2.51, "HSE06-D3(BJ)": -2.18, "rev-vdW-DF2": -2.58, "RPBE": -2.53}, {"member": "Si₀.₅Ge₀.₅(100)-(2×1), with one Cl on each dimer atom; site 1; (*Ge)(*Si)SiCl₂; bond to *Si (a back bond)", "note": "Its own record lists a doubt. Its layer is crowded, and the value includes that strain or its relief. It's to the lowest product found.", "r²SCAN+rVV10": -2.15, "HSE06-D3(BJ)": -2.06, "rev-vdW-DF2": -2.05, "RPBE": -1.86}, {"member": "Si₀.₅Ge₀.₅(100)-(2×1), with one Cl on each dimer atom; site 2; (*Si)₂GeCl₂; bond to *Si (a back bond)", "note": "Its own record lists a doubt. Its layer is crowded, and the value includes that strain or its relief. It's to the lowest product found. The first search's product gives -1.97 eV in r²SCAN+rVV10.", "r²SCAN+rVV10": -2.13, "HSE06-D3(BJ)": -2.04, "rev-vdW-DF2": -2.08, "RPBE": -1.99}, {"member": "Si₀.₅Ge₀.₅(100)-(2×1), with one Cl on each dimer atom; site 3; (*Ge)₂GeCl₂; bond to *Ge (a back bond)", "note": "Its own record lists a doubt. Its layer is crowded, and the value includes that strain or its relief.", "r²SCAN+rVV10": -2.24, "CCSD(T) on a cluster": -2.18, "HSE06-D3(BJ)": -2.14, "rev-vdW-DF2": -2.21, "RPBE": -2.14, "ωB97M-V on a cluster": -2.26}], "agreement": {"margin": 0.03, "all methods but RPBE and CCSD(T) on a cluster and ωB97M-V on a cluster": {"on_each_member's_sign": {"agree": 6, "disagree": 0}, "on_each_pair's_order": {"agree": 11, "disagree": 1, "too_close_to_tell": 3}}, "all methods": {"on_each_member's_sign": {"agree": 6, "disagree": 0}, "on_each_pair's_order": {"agree": 11, "disagree": 2, "too_close_to_tell": 2}}, "HSE06-D3(BJ) against r²SCAN+rVV10": {"on_each_member's_sign": {"agree": 6, "disagree": 0}, "on_each_pair's_order": {"agree": 13, "disagree": 1, "too_close_to_tell": 1}, "mean_difference": 0.138, "mean_absolute_difference_as_percent_of_the_mean_size": 6.2, "mean_absolute_difference_in_changes_between_members_as_percent_of_their_mean_size": 40.1}, "rev-vdW-DF2 against r²SCAN+rVV10": {"on_each_member's_sign": {"agree": 6, "disagree": 0}, "on_each_pair's_order": {"agree": 12, "disagree": 0, "too_close_to_tell": 3}, "mean_difference": 0.0233, "mean_absolute_difference_as_percent_of_the_mean_size": 2.5, "mean_absolute_difference_in_changes_between_members_as_percent_of_their_mean_size": 35.4}, "RPBE against r²SCAN+rVV10": {"on_each_member's_sign": {"agree": 6, "disagree": 0}, "on_each_pair's_order": {"agree": 12, "disagree": 1, "too_close_to_tell": 2}, "mean_difference": 0.123, "mean_absolute_difference_as_percent_of_the_mean_size": 5.8, "mean_absolute_difference_in_changes_between_members_as_percent_of_their_mean_size": 61.5}}}, {"quantity": "the adsorption energy, in eV", "methods_and_checks": [{"for": ["Si(100)-(2×1), with one Cl on each dimer atom; site 1; (*Si)₂SiCl₂; bond to *Si (a back bond)"], "about": "Plane-wave PAW DFT on slabs in the DFT code, with no zero-point terms. A learned potential proposed the structures, r²SCAN+rVV10 converged them, and any other method is a single point on those. For five abstractions of H from silanes and germane by H or Br atoms in the gas, whose measured activation energies are 0.03 to 0.22 eV, r²SCAN+rVV10 and HSE06-D3(BJ) gave no barrier, and CCSD(T) on r²SCAN+rVV10's paths was 67% too low, so all missed our mark. The highest step of one atom's removal didn't predict the measured activation energies of eight whole etches of Si and SiO₂, and missed our mark. Three of those, all by halogens or their atoms, had a stage for which no path to a stable product was found, and the other five were off by 0.8 eV on average (about 80%). RPBE has no dispersion term, so can put a state that dispersion binds, as it does a large adsorbed molecule, far too high. The methods' agreement is therefore also counted without it."}, {"for": ["Si(111), with one Cl on each top Si atom; site 1; (*Si)₂SiCl₂; bond to *Si (a back bond)"], "about": "Plane-wave PAW DFT on slabs in the DFT code, with no zero-point terms. A learned potential proposed the structures, r²SCAN+rVV10 converged them, and any other method is a single point on those. For five abstractions of H from silanes and germane by H or Br atoms in the gas, whose measured activation energies are 0.03 to 0.22 eV, r²SCAN+rVV10 and HSE06-D3(BJ) gave no barrier, and CCSD(T) on r²SCAN+rVV10's paths was 67% too low, so all missed our mark. The highest step of one atom's removal didn't predict the measured activation energies of eight whole etches of Si and SiO₂, and missed our mark. Three of those, all by halogens or their atoms, had a stage for which no path to a stable product was found, and the other five were off by 0.8 eV on average (about 80%). RPBE has no dispersion term, so can put a state that dispersion binds, as it does a large adsorbed molecule, far too high. The methods' agreement is therefore also counted without it. A value “on a cluster” is a hybrid's on the slab, corrected to the named method on a cluster that is cut from it, and so isn't independent of that hybrid's."}], "members": [{"member": "Si(100)-(2×1), with one Cl on each dimer atom; site 1; (*Si)₂SiCl₂; bond to *Si (a back bond)", "note": "Its own record lists a doubt. Its layer is crowded, and the value includes that strain or its relief.", "r²SCAN+rVV10": -0.07, "HSE06-D3(BJ)": -0.02, "rev-vdW-DF2": -0.09, "RPBE": -0.01}, {"member": "Si(111), with one Cl on each top Si atom; site 1; (*Si)₂SiCl₂; bond to *Si (a back bond)", "note": "Its own record lists a doubt. A search for the etchant's first reaction there has a record of its own. One of its states has partly filled levels, and so no true spin state. In the surface before the step Cl74 lies 2.2 Å under Si46, where it may not get directly from the gas. Its layer is crowded, and the value includes that strain or its relief. In its product one of the surface's halogens bridges two atoms.", "r²SCAN+rVV10": -0.06, "CCSD(T) on a cluster": -0.02, "HSE06-D3(BJ)": -0.03, "rev-vdW-DF2": -0.07, "RPBE": 0.06, "ωB97M-V on a cluster": 0.02}], "agreement": {"margin": 0.03, "all methods but RPBE and CCSD(T) on a cluster and ωB97M-V on a cluster": {"on_each_member's_sign": {"agree": 0, "disagree": 0, "too_close_to_tell": 2}, "on_each_pair's_order": {"agree": 0, "disagree": 0, "too_close_to_tell": 1}}, "all methods": {"on_each_member's_sign": {"agree": 0, "disagree": 1, "too_close_to_tell": 1}, "on_each_pair's_order": {"agree": 0, "disagree": 0, "too_close_to_tell": 1}}, "HSE06-D3(BJ) against r²SCAN+rVV10": {"on_each_member's_sign": {"agree": 0, "disagree": 0, "too_close_to_tell": 2}, "on_each_pair's_order": {"agree": 0, "disagree": 0, "too_close_to_tell": 1}, "mean_difference": 0.04, "mean_absolute_difference_as_percent_of_the_mean_size": 61.5, "mean_absolute_difference_in_changes_between_members_as_percent_of_their_mean_size": null}, "rev-vdW-DF2 against r²SCAN+rVV10": {"on_each_member's_sign": {"agree": 2, "disagree": 0}, "on_each_pair's_order": {"agree": 0, "disagree": 0, "too_close_to_tell": 1}, "mean_difference": -0.015, "mean_absolute_difference_as_percent_of_the_mean_size": 23.1, "mean_absolute_difference_in_changes_between_members_as_percent_of_their_mean_size": null}, "RPBE against r²SCAN+rVV10": {"on_each_member's_sign": {"agree": 0, "disagree": 1, "too_close_to_tell": 1}, "on_each_pair's_order": {"agree": 0, "disagree": 0, "too_close_to_tell": 1}, "mean_difference": 0.09, "mean_absolute_difference_as_percent_of_the_mean_size": 138.5, "mean_absolute_difference_in_changes_between_members_as_percent_of_their_mean_size": null}}}]}